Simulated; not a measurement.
{"formula": "Cs2PdI2Br4", "space_group": "I4/mmm", "property": "surface energy and band edges", "of": {"face": "(1 0 0)", "termination": "2 Br, with Cs2PdI2 at 1.74 Å beneath it as cut"}, "method": {"name": "r²SCAN+rVV10 on a slab, with HSE06 for the band edges that are marked so", "program": "dft", "known_error": "In our tests on ten faces, ionisation energies were on average 0.4 eV off in HSE06 and 0.8 in r²SCAN, and up to 1.1 and 1.7 too low (MgO), and seven faces' affinities 0.3 and 0.4 eV off on average, and up to 0.9 and 1.2; the surface energy is untested."}, "notes": ["The cut breaks 10.7 Cs–Br (3.75 Å) and 5.3 Cs–I (4.28 Å) bonds per nm², for the two new faces together.", "The slab is bare and stoichiometric. A learned potential (PET-OMat) chose its cut and starting positions, from which r²SCAN+rVV10 relaxed it, with its middle held. A reconstruction may have been missed.", "The remaining notes are on the crystal's structure and ground state.", "With spin–orbit coupling a gap in r²SCAN+rVV10 is usually too narrow, so it needn't be nearer the real one than the gap without."], "caution": "Some of these results are doubtful; see the notes after them.", "values": {"surface_energy_J_per_m2": 0.23, "ionisation_energy_eV": 6.52, "electron_affinity_eV": 5.88, "ionisation_energy_hse06_eV": 6.98, "electron_affinity_hse06_eV": 5.76, "gap_at_face_eV": 0.64, "tensile_surface_stress_averaged_over_directions_N_per_m": 0.1, "outer_atoms_move_out_from_slab_middle_A": {"Br": -0.07}}, "structure": {"cell": {"a": 8.414, "c": 8.889}, "sites": [["Cs", "4d", 0, 0.5, 0.25], ["Pd", "2a", 0, 0, 0], ["I", "4e", 0, 0, 0.3382], ["Br", "8h", 0.2066, 0.2066, 0]], "relaxed_in": "r²SCAN+rVV10", "starting_structure": "a measured one from the Crystallography Open Database", "slab": {"atoms": 45, "thickness_A": 21.0, "surface_cell": {"a": 8.41, "b": 8.89, "gamma": 90.0}}}, "ground_state": {"method": "r²SCAN+rVV10", "program": "dft", "energy_above_hull_meV_per_atom": 0, "magnetic_order": "none"}, "notes_on_the_results": {"notes": ["The final run, on a finer mesh than the relaxation's, leaves forces of up to 0.09 eV/Å, so the moves are rough.", "The values leave out spin–orbit coupling, which takes the crystal's gap from 0.64 to 0.43 eV, and can move both band edges.", "The remaining notes are on the crystal's structure and ground state.", "In our tests on compounds of Rh, Ir, Pd, Pt or Au with oxygen or a halogen, so narrow a gap in r²SCAN+rVV10 was typically 45 to 65% narrower than HSE06's, which may itself be too wide."]}, "run_times": {"this_property": ["The learned potential PET-OMat, first guess at the structure, which DFT may not use (9 atoms): 8 s on 4 vCPUs (Intel Xeon).", "The learned potential PET-OMat, screening and relaxations of candidate slabs, 3 runs (at most 128 atoms): from 35 s (1 face) to 4.8 min (12 faces) on 16 vCPUs (AMD EPYC), summing to 6.0 min.", "r²SCAN+rVV10 single point, 16 runs: from 19 s (18 atoms, 48 k-points) to 9.3 min (72 atoms, 32 k-points, cell with vacuum) on 16 vCPUs (Intel Xeon), summing to 36 min.", "r²SCAN+rVV10 single point, 4 runs: from 14 s (9 atoms, 96 k-points) to 40 s (27 atoms, 4 k-points, cell with vacuum) on 4 vCPUs (Intel Xeon), summing to 1.7 min.", "r²SCAN+rVV10 relaxation in a fixed cell, 9 runs (cell with vacuum): from 28 s (27 atoms, 9 k-points, 4 steps) to 8.7 min (72 atoms, 15 k-points, 6 steps) on 16 vCPUs (Intel Xeon), summing to 20 min.", "r²SCAN+rVV10 single point with band energies, 3 runs (cell with vacuum): from 64 s (36 atoms, 16 k-points, bands at 13 k-points) to 2.2 min (45 atoms, 12 k-points, bands at 14 k-points) on 16 vCPUs (Intel Xeon), summing to 4.9 min.", "r²SCAN+rVV10 single point with band energies, 2 runs (9 atoms, bands at 1 k-point): 8 s (4×4×4 k-mesh) and 9 s (75 k-points) on 4 vCPUs (Intel Xeon).", "HSE06 single point with band energies (9 atoms, 75 k-points, bands at 2 k-points): 49 s on 16 vCPUs (Intel Xeon).", "HSE06 single point, 4 runs (cell with vacuum): from 1.9 min (27 atoms, 4 k-points) to 17 min (54 atoms, 6 k-points) on 16 vCPUs (Intel Xeon), summing to 24 min.", "Together these used 25 vCPU-hours.", "These runs were for 4 cuts of its faces together."]}}